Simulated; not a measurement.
{"formula": "C4HBr2NO2", "space_group": "P2_1/c", "property": "Bader charges", "method": {"name": "r²SCAN+rVV10, with Bader's analysis of the density", "program": "our DFT code", "known_error": "In our tests on over 100 crystals, our DFT code's and VASP's mean charges of an element differed by 0.01 e in the median, and by about 0.3 e at most, in perchlorates, where our DFT code's match a calculation with all the electrons."}, "notes": ["Sites are numbered by element in the order of the structure's list, and are given only where an element's atoms differ by 0.05 e or more.", "A Bader charge is not an oxidation state: in a salt it's usually smaller, and in an alloy it also counts how the atoms share the space.", "Our own script averages the atoms' charges, and gives any maximum of the density on a bond between two like atoms of a non-metal or metalloid to those atoms.", "The remaining notes are on the crystal's structure and ground state.", "In a crystal of molecules, the gap in r²SCAN+rVV10 was typically 35 to 45% narrower than by G₀W₀ in our tests."], "structure": {"cell": {"a": 10.064, "b": 8.004, "c": 7.519, "beta": 98.07}, "sites": [["C", "4e", 0.1058, 0.0668, 0.3742], ["C", "4e", 0.2194, 0.5216, 0.9851], ["C", "4e", 0.2393, 0.2372, 0.0285], ["C", "4e", 0.2992, 0.0941, 0.5745], ["H", "4e", 0.0625, 0.1737, 0.848], ["O", "4e", 0.0129, 0.0059, 0.275], ["O", "4e", 0.2798, 0.1028, 0.0864], ["N", "4e", 0.1248, 0.2349, 0.407], ["Br", "4e", 0.2314, 0.7492, 0.4911], ["Br", "4e", 0.456, 0.0661, 0.7297]], "relaxed_in": "r²SCAN+rVV10", "starting_structure": "a measured one from the Crystallography Open Database"}, "values": {"mean_charges_e": {"C": 0.75, "H": 0.54, "O": -1.21, "N": -1.33, "Br": 0.09}, "charges_of_unlike_sites_e": {"C1": 1.56, "C2": -0.05, "C3": 1.55, "C4": -0.06}, "mean_basin_volumes_Å3": {"C": 7.5, "H": 2.5, "O": 17.6, "N": 14.2, "Br": 33.8}}, "ground_state": {"method": "r²SCAN+rVV10", "program": "our DFT code", "energy_above_hull_meV_per_atom": 224, "magnetic_order": "none"}, "notes_on_the_results": {"notes": ["The remaining notes are on the crystal's structure and ground state.", "Its volume ends 6% smaller than in the measured structure from which it began. The calculation leaves out thermal and zero-point expansion."]}, "run_times": {"this_property": ["Our DFT code, r²SCAN+rVV10 single point with Bader charges (40 atoms, 72 k-points): 27 s on 16 vCPUs (AMD EPYC)."]}}